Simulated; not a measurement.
{"formula": "Ag3AuSe2", "space_group": "I4_132", "property": "point defect", "of": {"defect": "Ag on Au's site"}, "method": {"name": "HSE06 supercell at one k-point, with the atoms held where r²SCAN left them after a search in PBEsol, and corrected for its size", "program": "VASP 6.6.1, with our DFT code for the band gap and the permittivities, and pydefect 0.10.1 for the correction"}, "notes": ["Charges from +2 to −2 were calculated, in a supercell of 48 atoms whose images lie 10.0 Å apart. There, at one mean-value k-point, away from Γ, VASP relaxed 15 defect structures with PBEsol, and then, with r²SCAN, the best at each charge that the defect held. A relaxation stops, often at its first step in the second functional, once it is predicted to gain under 4 meV more in the first or 8 meV in the second, and that gain is counted. One that runs out of steps may have up to 50 meV left. The size correction (after Kumagai and Oba) uses a static permittivity of 21, from our DFT code's perturbation theory with r²SCAN. That functional gives this crystal a direct gap of only 0.43 eV, so the permittivity is a rough one, from a coarse k-mesh that avoids the points of high symmetry.", "Where Ag has a partly filled d or f shell, its levels are less sure, since its structures and spins come from semilocal functionals, and a hybrid too can misplace such a shell.", "An electron that might trap itself beside it wasn't sought. Only the nearest neighbours are listed, so longer bonds may be left out.", "The remaining notes are on the crystal's structure and ground state.", "r²SCAN puts Cu's and Ag's filled d levels too high, so such a compound's gap is typically 0.6 to 1.1 eV too narrow, and can close."], "caution": "The crystal's structure or ground state is in some doubt; see the notes after the results.", "structure": {"cell": {"a": 10.036}, "sites": [["Ag", "24f", 0.3708, 0, 0.25], ["Au", "8a", 0.125, 0.125, 0.125], ["Se", "16e", 0.2675, 0.2675, 0.2675]], "relaxed_in": "r²SCAN", "starting_structure": "a measured one from the Crystallography Open Database"}, "values": {"host_band_gap_eV": 0.89, "stable_charges": [0], "transition_levels": []}, "ground_state": {"method": "r²SCAN", "program": "our DFT code", "energy_above_hull_meV_per_atom": 0, "magnetic_order": "none"}, "notes_on_the_results": {"notes": ["VASP then ran HSE06 on one of the defect's structures and on the perfect cell, with the atoms held. Those are the states that were stable in r²SCAN or might become so, with any other spin that lay lowest in PBEsol but that neither of the two could hold, and the hybrid hasn't tested any other charge. The valence-band top is the perfect cell's highest level, moved by r²SCAN's step from its k-point to the true top, and the gap of 0.9 eV is HSE06's by our DFT code. These values leave out spin–orbit coupling, which widens the ground state's gap by 0.02 eV.", "The defect is neutral at every Fermi level, with no level found in the gap. No positive state was found to be stable in the gap. No negative state was found to be stable in the gap.", "Counting from the valence-band top, the study from r²SCAN's energies, in the same gap, has no level in the gap.", "At a charge of 0, it has 2 Se at 2.54 Å and 6 Ag at 3.01 Å, where Au had 2 Se at 2.48 Å and 6 Ag at 3.04 Å.", "The remaining notes are on the crystal's structure and ground state.", "The ground state's band edges weren't searched for again with spin–orbit coupling, so its gap with that may be too wide."], "on_the_method": {"known_error": "This sort of defect wasn't checked systematically, but donors' levels deeper than 0.1 eV were 0.3 eV from measured ones on average, and anion vacancies' 0.5 eV."}}, "run_times": {"this_property": ["Our DFT code, HSE06 single point, 2 runs (24 atoms, 3×3×3 k-mesh): 1.7 min each on 16 vCPUs (AMD EPYC).", "Our DFT code, r²SCAN single point with band energies (24 atoms, 32 k-points, bands at 4 k-points): 22 s on 4 vCPUs (AMD EPYC).", "Our DFT code, r²SCAN DFPT permittivity and Born charges with their ground state (24 atoms, 3×3×3 k-mesh): 12 min on 16 vCPUs (AMD EPYC).", "Our DFT code, r²SCAN DFPT Γ-point phonons with their ground state (24 atoms, 3×3×3 k-mesh): 35 min on 16 vCPUs (AMD EPYC).", "pydefect, finite-size charge corrections, 12 runs: 2 to 3 s each on 4 vCPUs (AMD EPYC), summing to 26 s.", "Its runs, timed or not, include those on the perfect crystal, and the semilocal search for the defect's structures."]}}